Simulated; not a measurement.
{"series": "Guests put into the same voids of amorphous TaN, in which only the guest changes", "guest": "Rh", "host": "amorphous TaN", "what": "One extra Rh atom, put in turn into each cell's roomiest void and the roomiest that lies 4.5 Å or more from that, and the lowest way that was found out of the place in which it comes to rest. That can be the site of a host atom, which it has pushed away. These are single hops, often uphill or with neighbours moving too, and not a path across the film.", "method": "Plane-wave PAW DFT in our DFT code, in neutral cells at the host's own lattice, with a Gaussian smearing of 0.1 eV and no vibrational terms. r²SCAN relaxed the atoms to about 0.025 eV/Å, and ran climbing-image elastic bands to 0.06, at the one k-point (¼, ¼, ¼) and without the program's default test that a top has only one unstable direction. Its energies are single points with a search for lower electronic states, on a shifted 2×2×2 mesh, with a smooth cutoff centred on 510 eV, and are extrapolated to no smearing. PBEsol and RPBE have the same structures, scaled to the host's volume in that functional, with no relaxation or search of their own, so a very low barrier can come out negative. They start from r²SCAN's state, or for a foreign guest from V to Ni afresh, with a moment on it.", "search": "The learned potential PET-MAD-S 1.6 let the guest fall, up to six times, to any lower state that it found within 2 Å or behind a barrier under 0.3 eV. It then pulled it in up to 16 directions until it rested in a well 2 Å or more away, and relaxed up to six of those paths. r²SCAN ran up to four of the lowest. From r²SCAN's start, another learned potential then made bands to up to 32 points around the guest, and r²SCAN ran up to three of the lowest. Where r²SCAN met a lower start, both searches proposed again from there, for up to six rounds in all. r²SCAN's lowest band from the last start that moves the guest 1.8 Å or more is given, with any that ends in a well preferred. In 4 of the voids a like guest's result pointed to a much lower path or site, so its path, or its whole structure with this guest in its place, was tried too, with more rounds from any lower start. ", "definitions": "The solution energy is the cell's with the guest, less the host's and that of an atom of the guest's element. Where the host relaxed to a lower state once the guest was taken out, that state is the reference (host_settled_by_eV). The barrier is the path's top over its start, and the top over the element is the sum of those two. Any settling of the glass along the path counts in its top and end. Where the guest's resting place includes the chief moves of a still lower state, which the same cell reached once a guest was taken out in another run, that one is the reference (host_settled_in_another_run_by_eV). An element's reference is its crystal, relaxed in each functional: face-centred cubic Rh. A rate is (kT/h) exp(−barrier/kT), with that prefactor assumed, for a guest that is already at the start. It ignores the hop back, and so is no rate of diffusion. Neighbours lie within 0.45 Å of the sum of the two covalent radii. Charges and volumes are Bader's, and are null where the program warned of unstable basins at or beside the guest, and for Be, whose charges proved erratic. Moments are Hirshfeld's, and in a host that is otherwise no magnet a small one on the cell alone may be an artefact. atoms_near lists those within 3.6 Å of the guest, by their x, y and z from it in Å. band is at the one k-point, and gives each image's distance of the guest from its start in Å, and its energy in eV. Of the other bands, an unfinished one was usually stopped as too high, so its top is no saddle, and one to no well ends under 0.05 eV below its top. band's_warnings are the program's own codes. estimated_change_at_a_relaxed_volume_eV comes from the pressures and the bulk modulus, and isn't included in any value.", "lab_check": "This missed its check. It rests on three loose measurements of Cu's activation energy, with a mark of 25% on average. The last probably includes the energy of solution, and our mean top over the element is 58% under it. We found no value that we could use for amorphous Ta–N, Ta–Si–N, Ti–Si–N, W–N or a carbide. In 32 scored cases in metallic glasses the same barrier was on average 53% off, and too low in all. So these single hops' barriers and rates shouldn't be taken for those of long-range diffusion. No solution energy was checked.", "known_errors": "Sites differ, so in nitrides and carbides a case's mean solution energy has a standard error of about 0.24 eV (34% of its typical size), and its mean barrier one of 0.23 eV (18%). In other hosts those are 0.16 eV (26%) and 0.18 eV (16%). A missed path leaves a barrier too high, and a missed site leaves a solution energy too high and usually its barrier too low. A settling of the glass that no run exposed counts as binding, and leaves a solution energy too low. The later rounds of the search lowered the first round's top by over 0.1 eV in 161 of 791 voids. In 5% of hops the motion across the top is chiefly the host's, so the barrier of the guest's own step may differ. In 15 cases, a search twice as hard from another seed moved 90 solution energies by a mean of 0.24 eV (31% of their mean size): 22 down and 14 up by over 0.1 eV, and at worst by 2.0. It moved 88 barriers by a mean of 0.29 eV (22% of their mean size): 22 down and 24 up by over 0.1 eV, and at worst by 2.5. It moved those 15 cases' mean barriers by a mean of 0.16 eV (12% of their mean size). Going from the one k-point to the mesh moved 1309 barriers of voids and vacancies by a mean of 0.05 eV (5% of their mean size), and a 3×3×3 mesh then moved 16 voids' barriers by a mean of 0.02 eV (1% of their mean size). VASP's r²SCAN, on the same structures, differed from 23 barriers by a mean of 0.005 eV (0.5% of their mean size). The test of a top's order left 13 voids' barriers unchanged, 12 of them in metallic glasses. Three more, in trial cells of nitrides, gave no comparison, as the repeat found a lower start. No larger cell was tried.", "the_host": {"cells": "3 periodic cells with no surface, chosen from four or five for a low energy and no strong Bragg peak, though so small a cell can be partly ordered or demixed. Learned potentials quenched them from the melt (NEP89, under 1 GPa, at about 600 K/ps; PET-MAD-S 1.6 at about 300 K/ps), with springs to keep hot anions from pairing. The learned PET-MAD-S 1.6 annealed each briefly and kept whichever of 430 or more local disturbances, swaps of unlike atoms among them, lowered it, and r²SCAN relaxed it to about zero stress. Such a glass can still settle further, and a deposited film can be more porous, less pure or crystalline.", "atoms_in_a_cell": {"N": 56, "Ta": 56}, "in_r²SCAN_without_spin": {"density_g_cm3": 13.41, "one_cell's_rough_bulk_modulus_GPa": 250, "states_at_the_Fermi_level_per_eV_and_atom": 0.26, "mean_Bader_charges_e": {"N": -1.7, "Ta": 1.7}}}, "over_the_voids": {"solution_energy_eV": {"count": 6, "mean": {"r²SCAN": 0.09, "PBEsol": -0.03, "RPBE": 0.21}, "r²SCAN's_range": [-0.94, 1.05], "r²SCAN's_standard_error": 0.34, "methods'_agreement_beyond_0.05_eV": {"on_each_member's_sign": {"agree": 4, "disagree": 2}, "on_each_pair's_order": {"agree": 13, "disagree": 1, "too_close_to_tell": 1}}}, "barrier_eV": {"count": 6, "mean": {"r²SCAN": 1.9, "PBEsol": 1.78, "RPBE": 1.75}, "r²SCAN's_range": [0.54, 2.72], "r²SCAN's_standard_error": 0.31, "methods'_agreement_beyond_0.05_eV": {"on_each_member's_sign": {"agree": 6, "disagree": 0}, "on_each_pair's_order": {"agree": 13, "disagree": 1, "too_close_to_tell": 1}}}, "top_over_the_element_eV": {"count": 6, "mean": {"r²SCAN": 1.99, "PBEsol": 1.75, "RPBE": 1.96}, "r²SCAN's_range": [1.59, 2.55], "r²SCAN's_standard_error": 0.15, "methods'_agreement_beyond_0.05_eV": {"on_each_member's_sign": {"agree": 6, "disagree": 0}, "on_each_pair's_order": {"agree": 13, "disagree": 1, "too_close_to_tell": 1}}}}, "voids": [{"cell": 1, "solution_energy_eV": {"r²SCAN": 0.1, "PBEsol": -0.24, "RPBE": 0.02}, "barrier_eV": {"r²SCAN": 2.06, "PBEsol": 2.28, "RPBE": 1.99}, "top_over_the_element_eV": {"r²SCAN": 2.16, "PBEsol": 2.05, "RPBE": 2.01}, "end_over_start_eV": {"r²SCAN": 1.92, "PBEsol": 2.24, "RPBE": 1.91}, "log10_of_the_hop's_rate_per_s": {"100 °C": {"r²SCAN": -14.9, "PBEsol": -18.0, "RPBE": -14.0, "spread": 4.0}, "400 °C": {"r²SCAN": -2.3, "PBEsol": -4.0, "RPBE": -1.7, "spread": 2.3}}, "in_r²SCAN": {"start's_distance_from_the_void_Å": 0.4, "at_the_start": {"neighbours": {"N": {"count": 1, "shortest_Å": 2.4, "mean_Å": 2.4}, "Ta": {"count": 9, "shortest_Å": 2.55, "mean_Å": 2.94}}, "charge_e": -0.97, "volume_Å³": 20.0, "moment_μB": 0.0, "atoms_near": "N -2.31 -0.10 0.65; Ta 1.11 2.11 -0.91; Ta -2.09 1.47 -0.80; Ta 0.52 -2.42 -1.34; N 1.81 -2.14 0.39; Ta -0.64 -0.05 -2.77; N -0.92 -2.69 0.21; Ta -1.61 -1.63 1.97; Ta -2.40 -1.66 -0.88; N -0.68 0.08 2.98; Ta 2.89 -0.68 -0.78; Ta 0.96 1.55 2.53; N 1.45 -1.03 -2.66; N 2.09 2.27 0.84; Ta -2.12 1.35 2.20; N -0.77 3.20 -0.89; N 2.23 -0.08 2.60; N -1.14 -2.17 -2.59; N 0.59 1.71 -3.09; N -0.62 2.85 2.09"}, "host_atoms_displaced_over_1_Å_at_the_start": {"N": 1}, "rise_in_the_cell's_pressure_on_insertion_GPa": 0.69, "estimated_change_at_a_relaxed_volume_eV": {"solution_energy": -0.01, "barrier": -0.07}, "at_the_top": {"neighbours": {"N": {"count": 2, "shortest_Å": 2.16, "mean_Å": 2.21}, "Ta": {"count": 9, "shortest_Å": 2.44, "mean_Å": 3.02}}, "volume_Å³": 19.5, "moment_μB": 0.0, "atoms_near": "N 0.08 -2.15 -0.21; N 0.96 0.81 1.87; Ta 1.60 0.30 -1.82; Ta -0.98 -1.47 -2.01; Ta 2.14 -0.82 1.41; Ta -0.48 -0.47 2.80; N -2.44 -1.72 -0.66; Ta -0.32 2.45 1.83; N -1.96 0.96 2.18; Ta -2.82 -0.75 1.12; N 0.64 3.19 0.18; Ta 0.01 2.88 -1.71; Ta 2.43 2.14 1.02; N 0.08 -0.24 -3.41; N 0.76 -2.23 2.53; N 2.16 -1.62 -2.24; Ta 1.62 -3.02 -0.93; Ta -0.84 -3.18 1.45"}, "moving_most_across_the_top": "Ta, 2.7 Å from the guest", "at_the_end": {"neighbours": {"N": {"count": 2, "shortest_Å": 2.08, "mean_Å": 2.12}, "Ta": {"count": 9, "shortest_Å": 2.41, "mean_Å": 3.02}}, "charge_e": -0.59, "volume_Å³": 19.6, "moment_μB": 0.0}, "jump_Å": 2.04, "neighbours_left_behind": 6, "other_atoms_that_moved_over_1_Å": ["N 1.2"], "band": [[0.0, 0.0], [0.3, 0.24], [0.7, 0.85], [1.1, 1.44], [1.3, 1.73], [1.4, 1.85], [1.8, 2.08], [2.0, 2.0]], "other_bands'_tops_eV": ["2.70", "2.70", "1.94 (to no well)", "2.08 (to no well)", "2.88 (unfinished)", "4.87 (unfinished)"], "moved_with_spin": false, "rise_in_the_cell's_pressure_from_start_to_top_GPa": 1.44}}, {"cell": 1, "solution_energy_eV": {"r²SCAN": -0.94, "PBEsol": -0.8, "RPBE": -0.78}, "barrier_eV": {"r²SCAN": 2.72, "PBEsol": 2.48, "RPBE": 2.49}, "top_over_the_element_eV": {"r²SCAN": 1.78, "PBEsol": 1.67, "RPBE": 1.71}, "end_over_start_eV": {"r²SCAN": 2.56, "PBEsol": 2.61, "RPBE": 2.31}, "log10_of_the_hop's_rate_per_s": {"100 °C": {"r²SCAN": -23.8, "PBEsol": -20.6, "RPBE": -20.7, "spread": 3.2}, "400 °C": {"r²SCAN": -7.2, "PBEsol": -5.4, "RPBE": -5.5, "spread": 1.8}}, "host_settled_in_another_run_by_eV": {"r²SCAN": 0.23}, "in_r²SCAN": {"start's_distance_from_the_void_Å": 0.4, "at_the_start": {"neighbours": {"N": {"count": 2, "shortest_Å": 2.2, "mean_Å": 2.26}, "Ta": {"count": 9, "shortest_Å": 2.51, "mean_Å": 3.02}}, "charge_e": -0.77, "volume_Å³": 19.3, "moment_μB": 0.0, "atoms_near": "N -0.32 0.46 2.13; N 2.24 -0.26 0.53; Ta -2.06 -1.12 -0.89; Ta 0.14 2.70 -0.28; Ta -0.05 0.21 -2.74; Ta 1.38 -0.89 2.25; Ta 2.43 -0.93 -1.36; N -1.84 2.38 0.71; Ta -1.53 -1.07 2.52; N -0.04 -2.46 2.21; Ta -2.59 1.74 -1.14; N -2.72 -1.72 0.94; N -0.86 -3.20 -0.89; N -1.32 -1.61 -2.81; Ta 0.67 -3.40 0.57; Ta 3.05 1.57 0.77; N 2.02 0.37 -2.93"}, "host_atoms_displaced_over_1_Å_at_the_start": {"N": 3}, "rise_in_the_cell's_pressure_on_insertion_GPa": 1.19, "estimated_change_at_a_relaxed_volume_eV": {"solution_energy": -0.04, "barrier": -0.02}, "at_the_top": {"neighbours": {"N": {"count": 2, "shortest_Å": 2.16, "mean_Å": 2.27}, "Ta": {"count": 6, "shortest_Å": 2.5, "mean_Å": 2.72}}, "charge_e": -0.77, "volume_Å³": 19.2, "moment_μB": 0.0, "atoms_near": "N -0.74 -2.03 -0.17; N -1.55 0.00 -1.80; Ta -2.43 0.58 0.04; Ta 0.46 -2.02 1.57; Ta 0.44 -1.74 -1.88; Ta 2.50 0.50 -0.56; Ta -0.26 1.91 -1.91; N 2.15 1.18 1.31; N 2.32 -1.78 -0.94; N -2.68 -0.21 1.87; N -0.18 -0.93 3.14; N 1.90 1.73 -2.05; Ta 1.23 0.62 3.00; N 2.35 -1.19 2.32; Ta -2.49 -2.02 -1.59"}, "moving_most_across_the_top": "the guest", "at_the_end": {"neighbours": {"N": {"count": 2, "shortest_Å": 2.15, "mean_Å": 2.15}, "Ta": {"count": 6, "shortest_Å": 2.59, "mean_Å": 2.63}}, "charge_e": -0.95, "volume_Å³": 20.2, "moment_μB": 0.0}, "jump_Å": 2.15, "neighbours_left_behind": 7, "other_atoms_that_moved_over_1_Å": ["N 1.2", "Ta 1.1", "N 1.1"], "band": [[0.0, 0.0], [0.0, 0.15], [0.5, 1.16], [1.2, 2.05], [1.7, 2.8], [2.0, 2.76], [2.1, 2.56]], "other_bands'_tops_eV": ["2.80", "2.80", "3.13 (unfinished)", "3.13 (unfinished)", "3.82 (unfinished)"], "moved_with_spin": false, "rise_in_the_cell's_pressure_from_start_to_top_GPa": 0.34}}, {"cell": 2, "solution_energy_eV": {"PBEsol": -0.64, "RPBE": -0.51}, "barrier_eV": {"r²SCAN": 2.33, "PBEsol": 2.24, "RPBE": 2.21}, "top_over_the_element_eV": {"r²SCAN": 1.65, "PBEsol": 1.6, "RPBE": 1.7}, "end_over_start_eV": {"r²SCAN": 1.78, "PBEsol": 1.54, "RPBE": 1.69}, "log10_of_the_hop's_rate_per_s": {"100 °C": {"r²SCAN": -18.6, "PBEsol": -17.4, "RPBE": -16.9, "spread": 1.7}, "400 °C": {"r²SCAN": -4.3, "PBEsol": -3.6, "RPBE": -3.4, "spread": 0.9}}, "host_settled_in_another_run_by_eV": {"r²SCAN": 0.36}, "in_r²SCAN": {"start's_distance_from_the_void_Å": 3.4, "at_the_start": {"neighbours": {"N": {"count": 2, "shortest_Å": 2.35, "mean_Å": 2.36}, "Ta": {"count": 7, "shortest_Å": 2.54, "mean_Å": 2.7}}, "charge_e": -1.11, "volume_Å³": 20.1, "moment_μB": 0.0, "atoms_near": "N -1.42 0.39 -1.83; N 0.90 -0.98 -1.95; Ta -0.22 1.35 2.14; Ta -2.11 -1.23 -0.77; Ta -1.23 2.16 -0.68; Ta 1.83 -0.92 1.73; Ta -1.01 -1.60 2.09; Ta 0.32 -2.70 -0.78; Ta 2.66 -0.54 -1.01; N 2.15 -2.35 0.19; N 0.33 -0.41 3.22; N 2.58 1.48 -1.44; N -1.80 2.57 1.30; N 3.32 0.32 0.84; N -2.80 -1.74 1.07; N 1.23 2.70 1.93; N -0.06 -3.31 1.35"}, "host_atoms_displaced_over_1_Å_at_the_start": {"N": 2}, "rise_in_the_cell's_pressure_on_insertion_GPa": 2.34, "estimated_change_at_a_relaxed_volume_eV": {"solution_energy": -0.09, "barrier": 0.02}, "at_the_top": {"neighbours": {"N": {"count": 2, "shortest_Å": 2.26, "mean_Å": 2.36}, "Ta": {"count": 6, "shortest_Å": 2.48, "mean_Å": 2.79}}, "charge_e": -0.53, "volume_Å³": 18.0, "moment_μB": 0.0, "atoms_near": "N 1.71 0.39 -1.43; N 0.38 1.57 1.84; Ta -2.09 1.13 -0.74; Ta -1.21 0.32 2.18; Ta 1.85 -1.67 -1.02; N 2.48 -0.78 0.83; Ta 0.75 2.22 -1.55; N 0.07 -2.02 -2.02; Ta 0.96 -2.03 1.78; N -2.26 -0.58 -1.85; N -0.53 3.07 -0.21; N -2.70 1.53 1.29; Ta 2.05 0.45 2.65; N -1.36 2.09 -2.42; N -0.53 -1.43 3.21; Ta 3.48 0.81 -0.16"}, "moving_most_across_the_top": "the guest", "at_the_end": {"neighbours": {"N": {"count": 3, "shortest_Å": 2.04, "mean_Å": 2.16}, "Ta": {"count": 8, "shortest_Å": 2.55, "mean_Å": 2.81}}, "charge_e": -0.43, "volume_Å³": 16.8, "moment_μB": 0.0}, "jump_Å": 2.17, "neighbours_left_behind": 5, "other_atoms_that_moved_over_1_Å": [], "band": [[0.0, 0.0], [0.2, 0.16], [0.6, 0.75], [1.0, 1.86], [1.4, 2.4], [1.8, 2.07], [2.2, 1.73]], "other_bands'_tops_eV": ["2.40", "3.29", "2.97 (unfinished)", "3.50 (unfinished)"], "moved_with_spin": false, "rise_in_the_cell's_pressure_from_start_to_top_GPa": -0.24}}, {"cell": 2, "solution_energy_eV": {"r²SCAN": 1.05, "PBEsol": 0.91, "RPBE": 1.23}, "barrier_eV": {"r²SCAN": 0.54, "PBEsol": 0.28, "RPBE": 0.38}, "top_over_the_element_eV": {"r²SCAN": 1.59, "PBEsol": 1.19, "RPBE": 1.61}, "end_over_start_eV": {"r²SCAN": 0.24, "PBEsol": 0.2, "RPBE": 0.06}, "log10_of_the_hop's_rate_per_s": {"100 °C": {"r²SCAN": 5.7, "PBEsol": 9.1, "RPBE": 7.8, "spread": 3.4}, "400 °C": {"r²SCAN": 9.1, "PBEsol": 11.0, "RPBE": 10.3, "spread": 1.9}}, "in_r²SCAN": {"start's_distance_from_the_void_Å": 1.2, "at_the_start": {"neighbours": {"N": {"count": 2, "shortest_Å": 2.05, "mean_Å": 2.08}, "Ta": {"count": 7, "shortest_Å": 2.61, "mean_Å": 2.87}}, "charge_e": -0.24, "volume_Å³": 17.3, "moment_μB": 0.0, "atoms_near": "N 0.91 -1.83 -0.21; N -1.71 1.21 0.30; Ta -0.27 -1.88 1.78; Ta -0.36 2.61 -0.11; Ta 1.90 -0.87 -1.78; N -1.06 0.00 2.54; Ta -0.93 -2.33 -1.17; N -0.61 -0.90 -2.63; Ta -2.70 -0.51 1.15; N 0.26 2.20 -2.00; N 3.10 0.16 -0.27; Ta 2.51 -1.48 1.14; N 1.68 2.67 0.48; Ta 2.15 1.90 -1.43; N -2.74 -2.16 -0.34; N 1.75 1.26 2.80"}, "host_atoms_displaced_over_1_Å_at_the_start": {}, "rise_in_the_cell's_pressure_on_insertion_GPa": 0.93, "estimated_change_at_a_relaxed_volume_eV": {"solution_energy": -0.02, "barrier": -0.03}, "at_the_top": {"neighbours": {"N": {"count": 3, "shortest_Å": 2.02, "mean_Å": 2.07}, "Ta": {"count": 7, "shortest_Å": 2.62, "mean_Å": 2.9}}, "charge_e": -0.16, "volume_Å³": 16.8, "moment_μB": 0.0, "atoms_near": "N -0.25 0.91 1.78; N -0.38 0.92 -1.84; N 1.15 -1.27 -1.24; Ta -1.99 1.61 0.58; Ta 0.64 -2.59 0.30; Ta 1.18 2.18 1.19; N 1.94 1.92 -0.68; Ta -1.11 -0.91 2.47; Ta -1.02 -1.01 -2.50; Ta 1.76 0.47 -2.35; N -1.24 -2.60 1.10; N -2.91 -0.08 1.37; N 2.39 -2.06 1.27; N -0.24 3.44 0.37; Ta 0.29 3.04 -1.74; Ta -2.30 1.46 -2.35; Ta 3.37 -1.21 -0.37"}, "moving_most_across_the_top": "the guest", "at_the_end": {"neighbours": {"N": {"count": 3, "shortest_Å": 2.0, "mean_Å": 2.18}, "Ta": {"count": 9, "shortest_Å": 2.45, "mean_Å": 2.99}}, "charge_e": -0.3, "volume_Å³": 16.7, "moment_μB": 0.0}, "jump_Å": 2.7, "neighbours_left_behind": 5, "other_atoms_that_moved_over_1_Å": [], "band": [[0.0, 0.0], [0.3, 0.18], [1.0, 0.0], [1.1, 0.34], [1.3, 0.52], [1.7, 0.61], [2.1], [2.7, 0.38]], "other_bands'_tops_eV": ["0.67", "1.87 (unfinished)", "2.56 (unfinished)"], "proposed_paths_that_gave_no_band": 1, "moved_with_spin": false, "rise_in_the_cell's_pressure_from_start_to_top_GPa": 0.57}}, {"cell": 3, "solution_energy_eV": {"r²SCAN": 1.0, "PBEsol": 0.92, "RPBE": 1.15}, "barrier_eV": {"r²SCAN": 1.55, "PBEsol": 1.25, "RPBE": 1.42}, "top_over_the_element_eV": {"r²SCAN": 2.55, "PBEsol": 2.18, "RPBE": 2.57}, "end_over_start_eV": {"r²SCAN": 1.39, "PBEsol": 1.19, "RPBE": 1.29}, "log10_of_the_hop's_rate_per_s": {"100 °C": {"r²SCAN": -8.0, "PBEsol": -4.0, "RPBE": -6.3, "spread": 4.0}, "400 °C": {"r²SCAN": 1.6, "PBEsol": 3.8, "RPBE": 2.5, "spread": 2.2}}, "in_r²SCAN": {"start's_distance_from_the_void_Å": 1.5, "at_the_start": {"neighbours": {"N": {"count": 2, "shortest_Å": 1.98, "mean_Å": 2.01}, "Ta": {"count": 6, "shortest_Å": 2.57, "mean_Å": 2.84}}, "charge_e": -0.18, "volume_Å³": 17.5, "moment_μB": 0.0, "atoms_near": "N -0.21 -1.95 -0.20; N 0.05 2.03 0.27; Ta -1.25 0.00 2.25; N 1.33 -0.38 -2.27; Ta 1.86 1.48 1.20; Ta -1.95 1.82 -0.16; Ta 1.75 -1.95 -0.74; N -2.71 0.26 0.82; Ta -0.01 -2.42 1.71; N 0.44 0.98 2.84; N -2.60 1.03 -1.96; Ta 2.82 1.36 -1.49; N -1.63 -1.88 -2.52; N 1.18 2.44 -2.30; N -2.04 -1.91 2.24"}, "host_atoms_displaced_over_1_Å_at_the_start": {"Ta": 1}, "rise_in_the_cell's_pressure_on_insertion_GPa": 1.82, "estimated_change_at_a_relaxed_volume_eV": {"solution_energy": -0.06, "barrier": 0.04}, "at_the_top": {"neighbours": {"N": {"count": 5, "shortest_Å": 2.07, "mean_Å": 2.27}, "Ta": {"count": 7, "shortest_Å": 2.63, "mean_Å": 2.92}}, "charge_e": 0.23, "volume_Å³": 14.5, "moment_μB": 0.2, "cell's_moment_μB": 0.3, "atoms_near": "N 1.70 1.13 -0.39; N 0.33 0.43 2.05; N -2.11 -0.43 -0.15; N -0.49 0.40 -2.36; N 1.81 -1.71 -0.53; Ta -1.91 0.66 1.68; Ta 0.74 2.41 1.04; Ta -1.46 -1.44 -1.80; Ta 1.60 -0.34 -2.19; Ta -2.13 1.42 -1.29; N -1.53 2.38 0.64; Ta 3.31 0.02 0.29; N 0.07 -2.84 1.76; Ta -0.37 -1.44 3.09; N -1.20 -3.19 -0.74"}, "moving_most_across_the_top": "the guest", "at_the_end": {"neighbours": {"N": {"count": 4, "shortest_Å": 2.03, "mean_Å": 2.11}, "Ta": {"count": 7, "shortest_Å": 2.67, "mean_Å": 2.93}}, "charge_e": 0.36, "volume_Å³": 14.0, "moment_μB": 0.0}, "jump_Å": 2.45, "neighbours_left_behind": 4, "other_atoms_that_moved_over_1_Å": ["Ta 1.1"], "band": [[0.0, 0.0], [0.3, 0.06], [0.6, 0.33], [0.8, 0.35], [1.2, 0.36], [1.5, 0.36], [1.8, 1.16], [2.3, 1.5], [2.5, 1.33]], "other_bands'_tops_eV": ["1.58", "1.87 (unfinished)", "1.98 (unfinished)"], "proposed_paths_that_gave_no_band": 1, "moved_with_spin": false}}, {"cell": 3, "solution_energy_eV": {"r²SCAN": -0.01, "PBEsol": -0.36, "RPBE": 0.16}, "barrier_eV": {"r²SCAN": 2.22, "PBEsol": 2.17, "RPBE": 1.99}, "top_over_the_element_eV": {"r²SCAN": 2.21, "PBEsol": 1.81, "RPBE": 2.15}, "end_over_start_eV": {"r²SCAN": 2.15, "PBEsol": 2.24, "RPBE": 2.01}, "log10_of_the_hop's_rate_per_s": {"100 °C": {"r²SCAN": -17.0, "PBEsol": -16.4, "RPBE": -14.0, "spread": 3.0}, "400 °C": {"r²SCAN": -3.4, "PBEsol": -3.1, "RPBE": -1.8, "spread": 1.6}}, "in_r²SCAN": {"start's_distance_from_the_void_Å": 0.5, "at_the_start": {"neighbours": {"N": {"count": 1, "shortest_Å": 2.17, "mean_Å": 2.17}, "Ta": {"count": 8, "shortest_Å": 2.53, "mean_Å": 2.86}}, "charge_e": -0.98, "volume_Å³": 19.3, "moment_μB": 0.0, "atoms_near": "N -1.80 -0.22 1.20; Ta 1.58 -1.75 0.93; N 0.22 -2.30 -1.24; Ta -0.58 1.83 1.88; Ta 0.11 2.16 -1.64; Ta -1.34 -1.15 -2.10; Ta -2.42 1.39 -0.18; Ta 1.81 -1.14 -1.97; N -0.96 2.99 0.10; N 0.70 0.75 2.98; N -0.10 -2.69 1.69; Ta -0.78 -1.03 2.96; Ta 2.53 1.50 1.41; N 1.65 0.86 -2.81; N 1.99 2.79 -0.28; N 2.86 -0.48 1.94; N -3.12 -0.15 -1.77"}, "host_atoms_displaced_over_1_Å_at_the_start": {"N": 3}, "estimated_change_at_a_relaxed_volume_eV": {"solution_energy": -0.01, "barrier": -0.02}, "at_the_top": {"neighbours": {"N": {"count": 1, "shortest_Å": 2.56, "mean_Å": 2.56}, "Ta": {"count": 9, "shortest_Å": 2.53, "mean_Å": 2.99}}, "charge_e": -0.95, "volume_Å³": 20.4, "moment_μB": 0.0, "atoms_near": "Ta 0.69 1.97 -1.43; N 1.73 0.04 -1.88; Ta -1.43 -1.92 -1.15; Ta -2.51 0.63 0.75; N -1.14 2.19 1.32; Ta 1.77 -1.93 -0.99; N 1.95 2.04 0.80; Ta -0.67 0.81 2.80; N 0.14 -2.99 -0.25; Ta 3.00 0.70 -0.39; N -1.96 -0.95 2.23; Ta -2.42 0.78 -2.02; N -1.41 2.62 -1.45; Ta 1.44 -2.50 1.78; N -3.20 -0.94 -0.81; Ta 2.38 0.70 2.43; Ta 0.42 -0.06 -3.55; N -0.05 -2.18 -2.85"}, "moving_most_across_the_top": "Ta, 2.5 Å from the guest", "at_the_end": {"neighbours": {"N": {"count": 1, "shortest_Å": 2.27, "mean_Å": 2.27}, "Ta": {"count": 7, "shortest_Å": 2.46, "mean_Å": 2.81}}, "charge_e": -0.99, "volume_Å³": 20.4, "moment_μB": 0.0}, "jump_Å": 2.56, "neighbours_left_behind": 5, "other_atoms_that_moved_over_1_Å": ["Ta 1.5"], "band": [[0.0, 0.0], [0.5, 0.47], [0.9, 1.66], [1.2, 2.23], [1.4, 2.19], [1.4, 1.91], [1.5, 2.04], [1.7, 2.14], [2.3, 2.16], [2.6, 2.07]], "band's_warnings": ["neb_end_point"], "other_bands'_tops_eV": ["2.38 (unfinished)", "2.38 (unfinished)", "2.46 (unfinished)", "3.03 (unfinished)", "3.47 (unfinished)"], "moved_with_spin": false, "rise_in_the_cell's_pressure_from_start_to_top_GPa": 0.52}}], "run_times": ["a search for paths on the learned potential PET-MAD-S 1.6 (113 atoms): 3,196 s on 16 vCPUs (Intel Xeon).", "r²SCAN relaxations and elastic bands in our DFT code, for a guest in a void, 13 runs (113 atoms): 45 to 103 s each on one H200.", "searches for saddles and their ends with a learned potential, and not DFT, 10 runs (113 atoms): 39 to 158 s each on one shared H100.", "r²SCAN relaxations and elastic bands in our DFT code, for a guest in a void, 15 runs (113 atoms): 17 to 107 s each on one H100.", "searches for lower electronic states, and single points in r²SCAN, PBEsol and RPBE, in our DFT code, 6 runs (112 to 113 atoms): 44 to 134 s each on one H100.", "a search for paths on the learned potential PET-MAD-S 1.6, 6 runs (113 atoms): 650 to 2,654 s each on 4 vCPUs (AMD EPYC, Intel Xeon).", "searches for lower electronic states, and single points in r²SCAN, PBEsol and RPBE, in our DFT code, 3 runs (112 to 113 atoms): 43 to 134 s each on one H200.", "r²SCAN relaxation of an element's crystal in our DFT code (1 atoms): 9 s on 8 vCPUs (AMD EPYC).", "PBEsol relaxation of an element's crystal in our DFT code (1 atoms): 7 s on 8 vCPUs (AMD EPYC).", "RPBE relaxation of an element's crystal in our DFT code (1 atoms): 9 s on 8 vCPUs (AMD EPYC)."]}